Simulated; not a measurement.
{"step": "Ta(N(CH3)2)5(NH2)* → Ta(N(CH3)2)5* + NH2*", "face": "ε-TaN(10-11)", "about": "Part of a network of reactions for the thermal atomic layer deposition of TaN on itself. The slab was cut from the crystal at rev-vdW-DF2's lattice (a = 5.210, c = 2.913 Å), and is 9.2 Å thick, with its lowest 58% of atoms held and N outermost. In rev-vdW-DF2 it had the lowest surface energy of 12 endings with the film's own formula, of 4 low-index faces that aren't polar, each in its smallest cell. In rev-vdW-DF2's tests of this slab with Cl, CO and an adatom, a finer k-mesh than the energies' moved an energy of adsorption by up to 0.02 eV (0.7%), a wider cell (where the site was the same) by 0.006 eV (0.3%), and more held layers by 0.03 eV (1.1%), where the percentages are of those energies' mean size. Vibrations are taken on a rigid slab, so by the reduced mass the stretch of a bond to one of its N, other than H's, can be a quarter or more too low. The film is taken to be this form of the crystal, though it may grow in another, or be amorphous.", "method": "Plane-wave PAW DFT in our DFT code. rev-vdW-DF2 made the structures and vibrations, from starts that learned potentials proposed, and r²SCAN+rVV10, optB88-vdW and RPBE are single points on those structures. optB88-vdW is close kin to rev-vdW-DF2, so their agreement shows little, and RPBE has no dispersion, so it binds large fragments too weakly. A star marks what is adsorbed. Each fragment is alone in its cell on a clean face, where a film that grows is crowded and rough. Energies are electronic, with no zero-point energy unless they say so. The slab is Ta84N84, with its lowest 98 atoms held, in a cell of 1.96 nm² by 27.5 Å, with a dipole correction. Its k-mesh is 2×2 shifted for structures and 2×2 shifted for energies, which are extrapolated from a Gaussian smearing of 0.2 eV. Each energy had a search for lower electronic states. rev-vdW-DF2's also tested for a magnet, and the other methods have spin only where it found one. Wavenumbers are with the slab held still, so by the reduced mass the stretch of a bond to one of its atoms is too low, by up to about half where that atom is much the lighter. Reactants and products are each at their lowest found, and apart, from runs that aren't among those timed here. For a metal complex that any cycle doses, a whole silane, H2, O2, O3 and N2O, that is only among the forms in which it lands from the gas. Atoms count as bonded within 1.22 times the sum of their covalent radii plus 0.1 Å, and hollows of different stacking aren't told apart.", "search": "The learned potential PET-MAD began 36 scans and 80 guesses with the bonds half made, and refined the lowest, which it also tried at 24 other places. Another learned potential climbed from 32 copies of the lowest tops. DFT tried 3 of the lowest paths, and a lower one may exist. Moves between sites and conformers are taken to be faster than the step. One calculator jumped between all these structures, which is the likely cause of any warning on its trajectory's energy.", "known_errors": ["Against 15 barriers of small molecules on Ru, Rh, Ir and NiAl, derived from measurements (three are those of functionals that match molecular beams, one of them RPBE), the mean absolute error was 0.41 eV (46% of the mean size) in rev-vdW-DF2, 0.50 (55%) in r²SCAN+rVV10, 0.35 (39%) in optB88-vdW and 0.16 (18%) in RPBE. On average rev-vdW-DF2 put the 7 from the gas 0.56 eV (77%) too low, the 5 splittings on the surface 0.29 eV (31%) too low and the 3 recombinations 0.28 eV (22%) too high. In rev-vdW-DF2, 29 differences between them of over 0.2 eV (0.87 on average) were 58% off, and 86% had the right sign. So rev-vdW-DF2 missed our pass mark (0.2 eV and 25%, with differences under 50% off and 85% right in sign). RPBE met it. Trends between faces are barely tested. No measured case had a halogen, a precursor or a large ligand, or was on Mo or a silicide.", "In all 26 whole reactions that were checked against tabulated enthalpies (of metal halides, carbonyls and RuO₄), all four methods put the way from the gaseous precursor to the film too far uphill, by a mean 1.6 to 1.9 eV a molecule (47% to 57% of the mean size). Their spread doesn't show this error, and how it's shared among the steps is unknown.", "A random 162 steps were searched again on PET-MAD alone, about three times as hard and from another seed. In rev-vdW-DF2 its top was over 0.1 eV lower (about 14% of a typical barrier) in 24, and that much higher in 11. Only 10 of the lower ones were converged saddles that lead to the products, and those were at most 0.5 eV lower.", "As a test of the program alone, VASP made r²SCAN+rVV10 single points on the same structures for 1099 steps of smaller fragments without spin. Its barriers differed from our DFT code's by a mean 0.004 eV (0.6% of their mean size), and by at most 0.03."], "outcome": "The top is a saddle that was converged on DFT's forces, with a negative curvature along its mode. DFT relaxations from its two sides gave the structures before and after it. Those could stop at 0.05 eV/Å, so either may be a shelf and no true minimum.", "top_above_the_reactants_eV": {"r²SCAN+rVV10": 0.79, "optB88-vdW": 0.75, "RPBE": 0.66}, "reaction_energy_eV": {"rev-vdW-DF2": -1.32, "r²SCAN+rVV10": -1.35, "optB88-vdW": -1.37, "RPBE": -1.48, "range": "0.16 eV, 12% of their mean size (0.05 eV without RPBE)", "signs": "agree"}, "rates": {"about": "By transition-state theory, at kT/h over the highest in free energy of the top and the two sides, with no tunnelling, diffusion or count of equivalent paths. Where two fragments meet, a constant is per site, and is to be multiplied by both coverages. The adsorbate's atoms vibrate harmonically on a rigid slab, with imaginary modes and those under 50 cm⁻¹ raised to that, which understates the entropy of what is loosely bound.", "°C": [200, 300, 400], "forward": {"rev-vdW-DF2_zero_point_change_to_the_top_eV": -0.02, "rev-vdW-DF2_prefactor_over_the_top_at_300_°C_per_s": "2.8e+12", "log10_rate_constant_per_s": {"rev-vdW-DF2": [4.4, 5.8, 6.8], "r²SCAN+rVV10": [4.2, 5.7, 6.7], "optB88-vdW": [4.7, 6.0, 7.0], "RPBE": [5.6, 6.8, 7.6], "range": [1.4, 1.1, 0.9], "range_without_RPBE": [0.5, 0.3, 0.3]}}, "backward": {"rev-vdW-DF2_zero_point_change_to_the_top_eV": 0.01, "rev-vdW-DF2_prefactor_over_the_top_at_300_°C_per_s": "2.7e+12", "log10_rate_constant_per_s": {"rev-vdW-DF2": [-10.0, -6.1, -3.3], "r²SCAN+rVV10": [-10.5, -6.5, -3.7], "optB88-vdW": [-10.2, -6.3, -3.5], "RPBE": [-10.5, -6.5, -3.7], "range": [0.5, 0.4, 0.4], "range_without_RPBE": [0.5, 0.4, 0.4]}}}, "in_rev-vdW-DF2": {"apart": {"Ta(N(CH3)2)5(NH2)*": "Ta to 1 N and 1 Ta; N to 1 Ta (×2); H to 1 Ta; N to 2 Ta", "Ta(N(CH3)2)5*": "Ta to 1 N and 2 Ta; N to 1 Ta (×2); C to 1 Ta; H to 1 Ta", "NH2*": "N to 2 Ta"}, "along_the_path": {"before": {"eV_against_the_top_on_the_structures_mesh": -0.74, "parting_Ta1–N47_Å": 2.42, "bonded": "Ta to 1 N and 1 Ta; N to 1 Ta (×2); C to 1 Ta; H to 1 Ta; N to 2 Ta"}, "top": {"eV_against_the_top_on_the_structures_mesh": 0.0, "parting_Ta1–N47_Å": 3.41, "bonded": "Ta to 1 N and 2 Ta; N to 1 Ta (×2); C to 1 Ta; H to 1 Ta; N to 2 Ta"}, "after": {"eV_against_the_top_on_the_structures_mesh": -0.51, "parting_Ta1–N47_Å": 4.03, "bonded": "Ta to 1 N and 2 Ta; N to 1 Ta (×2); C to 1 Ta; H to 1 Ta; N to 2 Ta"}}, "at_the_top": {"bonds_to_the_slab_Å": {"Ta1–N(s)": [2.24], "Ta1–Ta(s)": [3.37, 3.66], "N6–Ta(s)": [2.3], "C7–Ta(s)": [2.61], "H10–Ta(s)": [2.09], "N42–Ta(s)": [2.28], "N47–Ta(s)": [2.11, 2.72]}, "own_bonds_Å": {"Ta1–N6": 2.52, "C2–N6": 1.47, "N6–C7": 1.46, "C7–H10": 1.16, "Ta1–N15": 2.02, "C11–N15": 1.46, "N15–C16": 1.46, "Ta1–N24": 2.0, "C20–N24": 1.46, "N24–C25": 1.45, "Ta1–N33": 2.1, "C29–N33": 1.46, "N33–C34": 1.46, "Ta1–N42": 2.25, "C38–N42": 1.48, "N42–C43": 1.49}, "bader_charge_e": -0.74, "bader_charges_e": {"Ta1": 2.47, "C2": 0.28, "N6": -1.11, "C7": 0.21, "C11": 0.32, "N15": -1.12, "C16": 0.34, "C20": 0.34, "N24": -1.11, "C25": 0.31, "C29": 0.34, "N33": -1.07, "C34": 0.34, "C38": 0.24, "N42": -1.13, "C43": 0.3, "N47": -1.25}, "work_function_eV": {"clean": 4.27, "with_it": 3.25}, "d_band_centre_of_the_bonded_atoms_when_clean_eV": 0.88, "largest_move_of_a_slab_atom_Å": 0.26, "wavenumbers_cm-1": "75i 41 60 68 81 90 104 116 120 132 141 150 159 189 195 198 213 224 229 244 248 260 265 266 276 281 289 298 301 312 316 330 339 345 349 359 364 378 384 392 396 411 415 421 471 495 531 536 541 546 555 589 672 749 895 901 927 930 950 999 1014 1020 1021 1031 1036 1039 1057 1060 1071 1086 1087 1102 1108 1110 1111 1115 1118 1119 1132 1185 1188 1202 1211 1226 1306 1368 1375 1375 1379 1383 1391 1397 1401 1403 1410 1412 1418 1420 1423 1427 1433 1434 1436 1440 1441 1445 1449 1453 1457 1461 1467 1474 1479 1516 1569 2247 2775 2842 2842 2844 2860 2865 2865 2881 2889 2895 2896 2901 2917 2924 2926 2931 2932 2933 2943 2962 2965 2973 2996 3012 3025 3051 3057 3058 3067 3087 3371", "structure_Å": "Ta1 0.00 0.00 2.46; C2 3.27 1.10 2.01; H3 3.95 1.92 1.72; H4 3.71 0.15 1.66; H5 3.26 1.06 3.11; N6 1.92 1.31 1.46; C7 1.65 2.73 1.65; H8 1.82 3.07 2.68; H9 0.61 2.99 1.39; H10 2.47 3.32 1.08; C11 2.53 -1.82 2.56; H12 3.57 -1.58 2.83; H13 2.38 -2.89 2.82; H14 2.46 -1.73 1.47; N15 1.58 -0.96 3.26; C16 2.06 -0.79 4.63; H17 3.07 -0.32 4.63; H18 1.38 -0.17 5.22; H19 2.17 -1.77 5.14; C20 -0.02 2.41 4.30; H21 0.84 1.84 4.68; H22 0.30 3.44 4.10; H23 -0.78 2.46 5.11; N24 -0.57 1.81 3.09; C25 -1.60 2.66 2.51; H26 -1.91 2.29 1.52; H27 -1.22 3.69 2.37; H28 -2.49 2.72 3.16; C29 -0.62 -1.82 4.99; H30 0.07 -2.47 4.44; H31 -1.56 -2.38 5.15; H32 -0.19 -1.65 6.00; N33 -0.85 -0.56 4.30; C34 -1.92 0.11 5.03; H35 -2.25 1.03 4.53; H36 -2.81 -0.55 5.14; H37 -1.60 0.36 6.06; C38 -2.80 -0.51 1.85; H39 -3.71 -1.01 1.45; H40 -3.03 -0.30 2.91; H41 -2.67 0.44 1.30; N42 -1.62 -1.38 1.72; C43 -2.06 -2.63 2.40; H44 -1.23 -3.31 2.65; H45 -2.74 -3.19 1.73; H46 -2.59 -2.39 3.33; N47 0.33 -2.97 0.81; H48 1.15 -3.58 0.60; H49 0.32 -2.91 1.84; Ta(s) 1.65 0.67 -0.74; Ta(s) -0.78 -1.63 -0.39; N(s) -0.21 0.28 0.24; Ta(s) 1.43 4.10 -0.56; Ta(s) -0.41 -4.98 -0.86"}}, "notes": ["Whatever has over nine atoms other than H is in a wider cell than the rest. Each energy is taken against its own cell's clean slab."], "run_times": ["a search for a fragment's poses with the learned potential PET-MAD (217 atoms): 3,334 s on 16 vCPUs (AMD EPYC).", "a search for a step's saddles with the learned potential PET-MAD (217 atoms): 9,122 s on 16 vCPUs (Intel Xeon).", "rev-vdW-DF2 search for a saddle and its ends in our DFT code, with the learned potential PET-MAD choosing the steps (217 atoms): 8,768 s on 16 vCPUs (Intel Xeon).", "rev-vdW-DF2 relaxation of a slab in our DFT code (168 atoms): 202 s on 16 vCPUs (Intel Xeon).", "a run of our DFT code that needed more memory, 2 runs (168 to 217 atoms): 312 to 1,013 s each on 16 vCPUs (AMD EPYC, Intel Xeon).", "rev-vdW-DF2 single point on a slab in our DFT code, with a search for lower electronic states, 2 runs (168 to 217 atoms): 890 to 1,830 s each on 32 vCPUs (AMD EPYC, Intel Xeon).", "r²SCAN+rVV10 single point on a slab in our DFT code, with a search for lower electronic states, 2 runs (168 to 217 atoms): 997 to 1,000 s each on 16 vCPUs (Intel Xeon).", "optB88-vdW single point on a slab in our DFT code, with a search for lower electronic states, 2 runs (168 to 217 atoms): 266 to 496 s each on 16 vCPUs (AMD EPYC, Intel Xeon).", "RPBE single point on a slab in our DFT code, with a search for lower electronic states, 2 runs (168 to 217 atoms): 318 to 431 s each on 16 vCPUs (AMD EPYC, Intel Xeon).", "rev-vdW-DF2 single point on a slab in our DFT code, with a search for lower electronic states (168 atoms): 192 s on 16 vCPUs (AMD EPYC).", "searches for saddles and their ends with a learned potential, and not DFT (217 atoms): 41 s on one shared H100.", "rev-vdW-DF2 force constants of an adsorbate by finite differences in our DFT code, 9 runs (217 atoms): 3,095 to 11,468 s each on 16 vCPUs (AMD EPYC, Intel Xeon)."]}